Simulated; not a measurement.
{"formula": "Ba3PbTa2O9", "space_group": "P-3m1", "property": "effective masses", "method": {"name": "r²SCAN without spin–orbit coupling or phonons, as the bare bands' conductivity masses, averaged over each edge's carriers at 300 K", "program": "The DFT code and BoltzTraP2 26.3.1"}, "notes": ["A carrier's mass is the harmonic mean over directions.", "The distance to the next band is the least at one k-point, among the states within 0.1 eV of the edge.", "Spin–orbit coupling on its heavy atoms can change the masses markedly.", "The remaining notes are on the crystal's structure and ground state.", "The gap in r²SCAN is typically 20 to 30% too narrow, by our tests.", "With spin–orbit coupling a gap in r²SCAN is usually too narrow, so it needn't be nearer the real one than the gap without."], "caution": "Some of these results are doubtful; see the notes after them.", "values": {"electron_mass_mₑ": 3.8, "electron_masses_by_direction_mₑ": {"in the ab plane": 3.5, "along c": 4.6}, "electron_density_of_states_mass_mₑ": 3.9, "effective_density_of_conduction_states_at_300_K_per_cm3": 1.9e+20, "conduction_bottom_at": "A", "distance_to_the_next_conduction_band_eV": 0.0, "hole_mass_mₑ": 0.61, "hole_masses_by_direction_mₑ": {"in the ab plane": 0.66, "along c": 0.52}, "hole_density_of_states_mass_mₑ": 0.58, "effective_density_of_valence_states_at_300_K_per_cm3": 1.1e+19, "valence_top_at": "A", "distance_to_the_next_valence_band_eV": 1.18}, "structure": {"cell": {"a": 5.935, "c": 7.794}, "sites": [["Ba", "1a", 0, 0, 0], ["Ba", "2d", "1/3", "2/3", 0.2984], ["Pb", "1b", 0, 0, 0.5], ["Ta", "2d", "1/3", "2/3", 0.8385], ["O", "3e", 0.5, 0, 0], ["O", "6i", 0.1763, 0.8237, 0.7101]], "relaxed_in": "r²SCAN", "starting_structure": "a calculated one from the Alexandria database"}, "ground_state": {"method": "r²SCAN", "program": "dft", "energy_above_hull_meV_per_atom": 50, "magnetic_order": "none"}, "notes_on_the_results": {"notes": ["With spin–orbit coupling the conduction bottom is at H, so the electrons' masses may differ from these."], "on_the_method": {"known_error": "We have no test on bands as narrow as its electrons', whose masses depend strongly on the functional, and whose real carriers often hop as small polarons."}}, "run_times": {"this_property": ["r²SCAN single point with band energies (15 atoms, 48 k-points, bands at 38 k-points): 19 s on 4 vCPUs (Intel Xeon).", "r²SCAN single point with band energies, 4 runs (15 atoms, 48 k-points): from 14 s (bands at 219 k-points) to 33 s (bands at 320 k-points) on 16 vCPUs (Intel Xeon), summing to 89 s.", "BoltzTraP2, band interpolation and Boltzmann transport (15 atoms, 4 bands, 485 irreducible k-points): 3 s on 4 vCPUs (AMD EPYC).", "Together these used 25 vCPU-minutes."]}}